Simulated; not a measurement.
{"formula": "PdAu3Zn6", "space_group": "P2_1/m", "property": "plasma frequency and Fermi velocity", "method": {"name": "r²SCAN", "program": "The DFT code and BoltzTraP2 26.3.1", "known_error": "In our tests on 28 metals, its plasma frequencies missed the measured ones by 13% in the median and were mostly too high, most of all in the magnets Fe and FeSn, at 1.7 and 2.6 times the measured."}, "notes": ["BoltzTraP2 interpolated the bands from 3938 irreducible k-points. The sums over the Fermi surface are at 300 K, without spin–orbit coupling. The plasma frequency is Drude's, unscreened. All electrons are taken to have one mean free path λ, which isn't calculated. Correlations that make electrons heavier are left out."], "values": {"plasma_frequency_eV": 6.89, "rms_fermi_velocity_1e5_m_per_s": 10.4, "resistivity_times_mean_free_path_1e-16_ohm_m2": 11.4, "lowest_plasma_frequency_eV": 5.56, "highest_plasma_frequency_eV": 8.19, "resistivity_times_mean_free_path_along_best_axis_1e-16_ohm_m2": 8.39, "resistivity_times_mean_free_path_along_worst_axis_1e-16_ohm_m2": 16.6}, "structure": {"cell": {"a": 7.434, "b": 4.47, "c": 9.71, "beta": 111.36}, "sites": [["Pd", "2e", 0.1201, 0.25, 0.0762], ["Au", "2e", 0.3338, 0.25, 0.8758], ["Au", "2e", 0.7046, 0.25, 0.4804], ["Au", "2e", 0.9161, 0.25, 0.2755], ["Zn", "2e", 0.1103, 0.25, 0.5723], ["Zn", "2e", 0.304, 0.25, 0.364], ["Zn", "2e", 0.5002, 0.25, 0.1767], ["Zn", "2e", 0.5048, 0.25, 0.6678], ["Zn", "2e", 0.7274, 0.25, 0.9756], ["Zn", "2e", 0.9192, 0.25, 0.7864]], "relaxed_in": "r²SCAN", "starting_structure": "a calculated one from the Alexandria database"}, "ground_state": {"method": "r²SCAN", "program": "dft", "energy_above_hull_meV_per_atom": 29, "magnetic_order": "none"}, "notes_on_the_results": {"notes": ["The plasma frequency is 8.19 eV along b, 6.68 at 12° from the normal to the bc plane and 5.56 at 12° from c, with a root mean square of 6.89. On their own k-mesh, these sums have 0.25 states per eV and atom at the Fermi level.", "The resistivity times λ is 8.39 × 10⁻¹⁶ Ω m² along b, 11.9 at 17° from the normal to the bc plane and 16.6 at 17° from c, with a harmonic mean of 11.4."]}, "run_times": {"this_property": ["r²SCAN single point with band energies, 15 runs (20 atoms, 144 k-points): from 19 s (bands at 77 k-points) to 2.5 min (bands at 320 k-points) on 16 vCPUs, summing to 23 min.", "BoltzTraP2, band interpolation and Boltzmann transport, 4 runs (20 atoms): from 13 s (10 bands, 77 irreducible k-points) to 23 s (11 bands, 1,420 irreducible k-points) on 4 vCPUs (AMD EPYC), summing to 63 s.", "BoltzTraP2, band interpolation and Boltzmann transport (20 atoms, 11 bands, 3,938 irreducible k-points): 39 s on 32 vCPUs (AMD EPYC).", "Together these used 6.6 vCPU-hours."]}}